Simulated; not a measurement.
{"formula": "HfZrO4", "space_group": "P2_1/c", "property": "lattice thermal conductivity", "of": {"temperature_K": 600}, "method": {"name": "the phonons' Boltzmann equation with three-phonon, four-phonon and isotope scattering, and wave-like tunnelling between branches, on forces from r²SCAN", "program": "The DFT code, phono3py 4.13 and FourPhonon 1.3, with our own scripts for the force constants", "known_error": "In our test of r²SCAN near 300 K on 7 crystals with such strongly damped phonons, it was typically a factor of 1.4 from the measured value, and mostly too low."}, "notes": ["Hf and Zr are ordered here on sites with like surroundings, over which a real sample may mix them at random. The conductivity is the ordered model's. Scattering by disorder is left out, so the disordered alloy's may be several times lower, above all where it mixes unlike masses.", "The conductivity is a mean over directions, for the perfect lattice as it is at 0 K, whether or not that survives to this temperature.", "The force constants were fitted to the forces in 118 randomly displaced supercells, with Born charges found by perturbation theory with r²SCAN.", "The strongest bonds set the cubic forces' share, which says little of a loosely held atom.", "The carriers' medians are weighted by the heat that each mode carries, and that of the free path needn't be the product of the other two. These medians follow whichever modes still carry the heat, so more scattering can raise them.", "Branches are counted from the lowest at each wavevector.", "The phonons' mesh has 729 wavevectors, and a listed mode's share of the heat is that of all its equivalent wavevectors together. The modes nearest Γ also stand for the longer waves that the mesh misses, so their shares, and those of the lowest frequencies, depend on the mesh.", "Tunnelling between branches is in the conductivity, and is left out of the shares of the heat and of the medians.", "The grains' walls are taken to scatter every phonon. The values by axis within one grain have the bulk crystal's tunnelling.", "Wavevectors q are in the reciprocal axes of the conventional cell.", "The values leave out spin–orbit coupling.", "The remaining notes are on the crystal's structure and ground state.", "The gap in r²SCAN is typically 20 to 30% too narrow, by our tests."], "caution": "Some of these results are doubtful; see the notes after them.", "values": {"conductivity_W_per_m_K": 6.8, "conductivity_by_axis_W_per_m_K": {"a": 6.6, "b": 6.0, "c": 7.2}, "principal_conductivities_W_per_m_K": [6.0, 6.3, 8.2], "isotopically_pure_conductivity_W_per_m_K": 6.8, "conductivity_in_100_nm_grains_W_per_m_K": 5.2, "conductivity_by_axis_within_one_100_nm_grain_W_per_m_K": {"a": 5.0, "b": 4.5, "c": 5.5}, "frequency_below_which_heat_is_carried_in_100_nm_grains_cm-1": {"50%": 104, "90%": 297}, "percent_of_heat_by_the_lowest_three_branches_in_100_nm_grains": 48, "lattice_thermal_diffusivity_mm2_per_s": 2.3, "isochoric_heat_capacity_MJ_per_m3_K": 3.03, "heat_carriers": {"median_free_path_nm": 13, "median_speed_km_per_s": 3.4, "median_lifetime_ps": 4.2, "percent_of_heat_capacity_that_carries_half_the_heat": 1.6}, "frequency_below_which_heat_is_carried_cm-1": {"50%": 77, "90%": 264}, "percent_of_heat_by_frequency_cm-1": {"0 to 50": 26, "50 to 100": 33, "100 to 150": 19, "150 to 200": 7, "200 to 250": 3, "250 to 300": 4, "300 to 350": 2, "over 350": 5}, "percent_of_heat_by_branch": {"1": 27, "2": 16, "3": 16, "4": 4, "5": 7, "6": 6, "7 to 36": 24}, "modes_that_carry_the_most_heat": [{"branch": 3, "at": "q = (1/9, 0, 0)", "equivalent_wavevectors": 2, "frequency_cm-1": 52, "speed_km_per_s": 7.6, "lifetime_ps": 26, "percent_of_heat": 2.9}, {"branch": 3, "at": "q = (0, 0, 1/9)", "equivalent_wavevectors": 2, "frequency_cm-1": 51, "speed_km_per_s": 7.5, "lifetime_ps": 24, "percent_of_heat": 2.6}, {"branch": 1, "at": "q = (0, 1/9, 0)", "equivalent_wavevectors": 2, "frequency_cm-1": 28, "speed_km_per_s": 3.5, "lifetime_ps": 77, "percent_of_heat": 2.3}, {"branch": 1, "at": "q = (0, 0, 1/9)", "equivalent_wavevectors": 2, "frequency_cm-1": 26, "speed_km_per_s": 3.6, "lifetime_ps": 72, "percent_of_heat": 1.9}, {"branch": 1, "at": "q = (1/9, 0, −1/9)", "equivalent_wavevectors": 2, "frequency_cm-1": 28, "speed_km_per_s": 3.5, "lifetime_ps": 70, "percent_of_heat": 1.8}, {"branch": 1, "at": "q = (0, 1/9, 1/9)", "equivalent_wavevectors": 4, "frequency_cm-1": 32, "speed_km_per_s": 3.6, "lifetime_ps": 33, "percent_of_heat": 1.6}, {"branch": 1, "at": "q = (1/9, 1/9, 0)", "equivalent_wavevectors": 4, "frequency_cm-1": 32, "speed_km_per_s": 3.7, "lifetime_ps": 30, "percent_of_heat": 1.5}, {"branch": 1, "at": "q = (1/9, 0, 0)", "equivalent_wavevectors": 2, "frequency_cm-1": 25, "speed_km_per_s": 3.5, "lifetime_ps": 60, "percent_of_heat": 1.4}], "heat_capacity_weighted_anharmonic_linewidth_percent_of_frequency": 4.2, "cubic_forces_at_classical_thermal_displacements_percent_of_harmonic": 20, "four_phonon_percent_of_heat_carrying_phonons_scattering": 11, "tunnelling_percent_of_conductivity": 9}, "structure": {"cell": {"a": 5.834, "b": 4.853, "c": 5.833, "beta": 112.55}, "sites": [["Hf", "2a", 0, 0, 0], ["Zr", "2d", 0.5, 0, 0.5], ["O", "4e", 0.151, 0.1963, 0.3452], ["O", "4e", 0.3456, 0.6929, 0.6507]], "relaxed_in": "r²SCAN", "starting_structure": "a calculated one from the Materials Project"}, "ground_state": {"method": "r²SCAN", "program": "dft", "energy_above_hull_meV_per_atom": 52, "magnetic_order": "none"}, "notes_on_the_results": {"notes": ["The direction of the lowest principal value lies along b.", "The conductivity would be 11% higher without four-phonon scattering, and 1% higher in the relaxation-time approximation.", "Our own correction for the longest sound waves, which phono3py's mesh samples poorly, gives 11% of the conductivity.", "Tunnelling isn't calculated again for the mean values without four-phonon scattering, with one isotope of each element and in grains, but is held at 0.63 W/(m K).", "By the fitted force constants, the lowest optical mode at Γ is 92 cm⁻¹, with 55% of its kinetic energy on Hf and 39% on Zr; and the lowest mode of the waves that double the cell, at q = (1/2, 1/2, 1/2), is 56 cm⁻¹, with 63% of its kinetic energy on Hf and 30% on Zr.", "At 600 K its phonons are strongly damped. Heat then also shifts their frequencies, which is left out, and can change the value by a third or more.", "A separate calculation of its harmonic spectrum, by frozen waves, found no imaginary mode at its own wavevectors.", "The remaining notes are on the crystal's structure and ground state.", "Another structure of this formula, one from the Materials Project in space group I4_1md, lies 14 meV per atom below the crystal."]}, "run_times": {"this_property": ["Drawing of randomly displaced supercells: 2 s on 4 vCPUs (AMD EPYC).", "r²SCAN single point, 62 runs: from 9 s (36 atoms, 6 k-points) to 46 s (48 atoms, 2×2×2 k-mesh) on 4 vCPUs (AMD EPYC), summing to 24 min.", "r²SCAN single point, 60 runs: from 10 s (60 atoms, 6 k-points) to 25 s (60 atoms, 12 k-points) on 16 vCPUs (AMD EPYC), summing to 15 min.", "r²SCAN DFPT permittivity and Born charges with their ground state (12 atoms, 64 k-points, further k-points of its own for the field's response): 25 s on 4 vCPUs (AMD EPYC 9R45).", "phono3py and FourPhonon, phonon Boltzmann transport with three-phonon scattering and randomly sampled four-phonon processes, after a fit of force constants to given forces (12 atoms, 729 three-phonon q-points): 7.5 min on 16 vCPUs (Intel Xeon).", "Together these used 7.7 vCPU-hours."]}}